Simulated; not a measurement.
{"formula": "TiO2", "space_group": "I4_1/amd", "property": "orbital make-up of the electronic states", "method": {"name": "r²SCAN, with Löwdin's projections of the states", "program": "our DFT code", "known_error": "In our tests on 61 crystals, our DFT code and VASP agreed within 0.05 eV on a centre and 1 point on a share nine times in ten, but another choice of orbitals often changes a share by 10 to 60% of itself, and typically moves a centre by 0.1 eV, or by 0.3 for an early metal's d and 0.7 for a metal's p."}, "notes": ["Our DFT code projects the states on free atoms' orbitals, made orthogonal by Löwdin's method, and our own script averages over energy, so counts and shares are approximate.", "A shell's centre is the mean energy of the middle 80% of its filled states, over all its element's atoms, and its marks are the means around their 10% and 90% points. Its count includes its share of the bonds, so a formally empty shell has one too.", "What a shell has below the lowest energy that is counted, as in the 2s bands of N, O and F, is left out, so its count can be short.", "Energies are from the valence-band top, and states are counted down to −12 eV. A shell may have gaps between its marks, so its centre is a mean and needn't be a level. Weight in a distant band can pull a mark far out, and the centre too.", "The shares of the highest filled and the lowest empty state are means over any states that are degenerate with them. Those within 0.3 eV can differ, since a flatter band nearby can outweigh that state.", "The rest of the states lies in shells that aren't named, such as most elements' outer s, or in no orbital, as between the atoms. Most metals' empty p shells aren't projected on, so their neighbours' counts and shares take in part of that weight.", "The remaining notes are on the crystal's structure and ground state.", "The gap in r²SCAN is typically 20 to 30% too narrow, by our tests."], "values": {"filled_shells": {"Ti 3d": {"electrons_per_atom": 1.9, "centre_eV": -3.28, "lower_mark_eV": -4.5, "upper_mark_eV": -1.4}, "O 2p": {"electrons_per_atom": 4.9, "centre_eV": -2.36, "lower_mark_eV": -4.3, "upper_mark_eV": -0.5}}, "shares_within_0.3_eV_of_the_valence_band_top_percent": {"O 2p": 95, "Ti 3d": 4, "the rest": 1}, "shares_within_0.3_eV_of_the_conduction_band_bottom_percent": {"Ti 3d": 96, "O 2p": 3}, "shares_of_the_highest_filled_state_percent": {"O 2p": 97, "Ti 3d": 2, "the rest": 1}, "shares_of_the_lowest_empty_state_percent": {"Ti 3d": 100}}, "structure": {"origin_choice": 2, "cell": {"a": 3.778, "c": 9.584}, "sites": [["Ti", "4a", 0, 0.75, 0.125], ["O", "8e", 0, 0.25, 0.0823]], "relaxed_in": "r²SCAN", "starting_structure": "a measured one from the Crystallography Open Database"}, "ground_state": {"method": "r²SCAN", "program": "our DFT code", "energy_above_hull_meV_per_atom": 0, "magnetic_order": "none"}, "run_times": {"this_property": ["Our DFT code, r²SCAN single point with density of states (6 atoms, 7×7×7 k-mesh, 16×16×16 k-mesh for the density of states): 17 s on 4 vCPUs (Intel Xeon)."]}}